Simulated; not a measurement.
{"formula": "Ce4NS3Cl3", "space_group": "Cmc2_1", "property": "a calculation that gave no result", "of": {"calculation": "a fit to the energies of spin orders", "settings": {"transition": "Curie"}}, "method": {"name": "a fit to the energies of spin orders, for the crystal as relaxed in r²SCAN", "program": "The DFT code for the ground state"}, "notes": ["The remaining notes are on the crystal's structure and ground state.", "r²SCAN leaves the 4f electron of trivalent Ce at the Fermi level, which can make an insulator a metal. A partly filled 4f shell has several states in r²SCAN, and a calculation can end in one that is up to 0.1 eV per atom above the lowest.", "r²SCAN can choose the wrong magnetic order, or give one to a crystal that really has none."], "caution": "The crystal's structure or ground state is in some doubt; see the notes after the results.", "structure": {"cell": {"a": 9.366, "b": 16.211, "c": 6.947}, "sites": [["Ce", "4a", 0, 0.1597, 0], ["Ce", "4a", 0, 0.2983, 0.4571], ["Ce", "8b", 0.1993, 0.1021, 0.4578], ["N", "4a", 0, 0.1668, 0.3437], ["S", "4a", 0, 0.0285, 0.7285], ["S", "8b", 0.2004, 0.2333, 0.7422], ["Cl", "4a", 0, 0.3721, 0.0707], ["Cl", "8b", 0.1966, 0.4344, 0.5655]], "relaxed_in": "r²SCAN", "starting_structure": "a calculated one from the Materials Project"}, "ground_state": {"method": "r²SCAN", "program": "dft", "energy_above_hull_meV_per_atom": 0, "magnetic_order": "ferrimagnetic"}, "notes_on_the_results": {"notes": ["The calculation in r²SCAN gave no ordering temperature. The couplings were to be fitted to the energies of collinear orders. 13 runs were made, in cells of up to 44 atoms, of which 8 are left out, for moments that changed their sizes or directions. The k-meshes have 18 to 36 points. That leaves too few to fix the couplings, so there are no values. Spins that turn over or change size with their order don't follow a Heisenberg model.", "The remaining notes are on the crystal's structure and ground state.", "The crystal's relaxation began in space group P6_3mc with 22 atoms in the primitive cell, and didn't keep that symmetry.", "Beside the open 4f shell of trivalent Ce, the gap in r²SCAN usually opens at the 4f levels, and one of this size was typically a third of HSE06's in our tests."]}, "run_times": {"this_calculation": ["r²SCAN single point, 13 runs (spin-polarised): from 20 min (22 atoms, 36 k-points) to 76 min (44 atoms, 18 k-points) on 16 vCPUs (AMD EPYC), summing to 8.0 h.", "r²SCAN single point, with its SCF unconverged, 5 runs (spin-polarised): from 6.0 min to 26 min (both of those: 22 atoms, 36 k-points) on 16 vCPUs (AMD EPYC), summing to 81 min.", "Together these used 149 vCPU-hours."]}}